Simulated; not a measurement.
{"formula": "V6WRu", "space_group": "Amm2", "property": "magnetic ground state among collinear orders", "method": {"name": "r²SCAN", "program": "dft", "known_error": "On metals of V to Ni other than oxides and halides in our tests, it told rightly whether a magnet has a net moment or is an antiferromagnet in 82 of 96, made strong magnets' net moments 14% too large on average, and gave moments to 13 of 22 that have no magnetic order. Its competing phases and elements may have used any of our builds. Put on one zero, their energies agreed within 0.13 meV per atom in nine of ten, but about one magnetic run in fifty ended in another state."}, "notes": ["The moments are spins alone, and a site's is that within a sphere whose radius is about 0.4 of its atom's shortest bond.", "A label such as V1 counts that element's sites, in the structure's order.", "Moments that are too large can reverse the polarisation's sign, as they do in iron.", "The values leave out spin–orbit coupling.", "In our tests r²SCAN made most magnetic metals' net moments too large, a few by over half. A weak moment can be several times too large, and even a large one may not be real."], "caution": "Some of these results are doubtful; see the notes after them.", "values": {"magnetic_order": "ferromagnetic", "kind_of_order_is_decided_in_this_method": false, "net_moment_μB_per_formula_unit": 0.6, "magnetisation_T": 0.065, "site_moments_μB": {"V1": 0.14, "V2": 0.25, "V3": 0.03, "V4": 0.03}, "spin_polarisation_at_fermi_level_percent": -16, "list_of_orders": [{"order": "parallel spins", "energy_meV_per_magnetic_atom": -2.0}, {"order": "no moments", "energy_meV_per_magnetic_atom": 0}]}, "structure": {"cell": {"a": 4.265, "b": 6.019, "c": 8.422}, "sites": [["V", "2a", 0, 0, 0], ["V", "2b", 0.5, 0, 0.2423], ["V", "4d", 0, 0.2487, 0.2448], ["V", "4e", 0.5, 0.2469, 0.9949], ["W", "2a", 0, 0, 0.4919], ["Ru", "2b", 0.5, 0, 0.747]], "relaxed_in": "r²SCAN", "starting_structure": "a calculated one from the Alexandria database"}, "ground_state": {"method": "r²SCAN", "program": "dft", "energy_above_hull_meV_per_atom": 16}, "notes_on_the_results": {"notes": ["By their coarse meshes of k-points, the list's energies can be several meV off.", "The polarisation is averaged over about 0.1 eV, and is negative since it favours the minority spin.", "The magnetic order is undecided, since the lowest states are too close to rank with confidence. One of them has no moments, and the values are for another. DFT often gives a metal weak moments that the real one lacks, so this one's may not be real.", "This is the lowest state found from 14 collinear starts. The list's distances and energies, per magnetic atom, are from rougher runs with fewer k-points, on the structure relaxed from parallel spins. With the two compared states relaxed and with the full k-points, the best other state lies 1.8 meV per magnetic atom higher. The atoms that count as magnetic here are 1/3 of the V.", "Its states at the Fermi level have no value with spin–orbit coupling, since the ground state and the further runs with it and without it don't all have the same net moment, which may or may not be the coupling's doing."]}}